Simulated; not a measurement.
{"formula": "Na3Cr2US6", "space_group": "C2/m", "property": "orbital make-up of the electronic states", "method": {"name": "r²SCAN, with Löwdin's projections of the states", "program": "our DFT code", "known_error": "In our tests on 61 crystals, our DFT code and VASP agreed within 0.05 eV on a centre and 1 point on a share nine times in ten, but another choice of orbitals often changes a share by 10 to 60% of itself, and typically moves a centre by 0.1 eV, or by 0.3 for an early metal's d and 0.7 for a metal's p."}, "notes": ["Our DFT code projects the states on free atoms' orbitals, made orthogonal by Löwdin's method, and our own script averages over energy, so counts and shares are approximate.", "A shell's centre is the mean energy of the middle 80% of its filled states, over all its element's atoms, and its marks are the means around their 10% and 90% points. Its count includes its share of the bonds, so a formally empty shell has one too.", "Energies are from the Fermi level, and states are counted down to −12 eV, or −17 for Cr 3d, U 6d and S 3p. A shell may have gaps between its marks, so its centre is a mean and needn't be a level. Weight in a distant band can pull a mark far out, and the centre too.", "In reality the 5f states of U are much changed by spin–orbit coupling and by correlation, which are left out, so their figures are only a rough guide.", "Densities of states are of both spins, and are converged to about 5%, except beside narrow peaks and in dips. Those at the Fermi level are averaged over about 0.1 eV, so beside a steep edge they take in its tail.", "The rest of the states lies in shells that aren't named, such as most elements' outer s, or in no orbital, as between the atoms. Most metals' empty p shells aren't projected on, so their neighbours' counts and shares take in part of that weight.", "The d shell of U is wide enough to take in part of the neighbours' states, so its weight in the filled states and at the Fermi level can be too high.", "The remaining notes are on the crystal's structure and ground state.", "A partly filled 5f shell has several states in r²SCAN, and a calculation can end in one that is up to 0.1 eV per atom above the lowest, with another gap and another ranking of the magnetic orders.", "The ground state's moments on uranium are the spins alone, without the orbital moments that spin–orbit coupling brings. The real moments on uranium, and their order, may be quite different, or they may vanish.", "r²SCAN puts the filled 5f levels of uranium too high and the empty ones too low, which can close a gap, and then makes its magnetic order unreliable.", "r²SCAN can give a metal moments that are too large, or that the real one lacks, and can choose the wrong order.", "r²SCAN puts the magnetic metals Cr, Fe and Co too low in energy beside many of their compounds, so this crystal's energy above the hull may be too high."], "caution": "The crystal's structure or ground state is in some doubt; see the notes after the results.", "values": {"filled_shells": {"Cr 3d": {"electrons_per_atom": 4.7, "centre_eV": -3.3, "lower_mark_eV": -5.7, "upper_mark_eV": -1.9}, "U 6d": {"electrons_per_atom": 2.3, "centre_eV": null, "lower_mark_eV": null, "upper_mark_eV": -3.2}, "U 5f": {"electrons_per_atom": 3.0, "centre_eV": -1.12, "lower_mark_eV": -3.5, "upper_mark_eV": -0.4}, "S 3p": {"electrons_per_atom": 4.8, "centre_eV": -4.06, "lower_mark_eV": -5.6, "upper_mark_eV": -2.6}}, "states_at_the_fermi_level_per_eV_per_atom": 0.082, "mean_states_per_eV_per_atom_in_ranges_from_the_fermi_level": {"−1.5 to 0 eV": 0.17, "−0.3 to 0 eV": 0.096, "0 to 0.3 eV": 0.39, "0 to 1.5 eV": 0.7}, "shares_at_the_fermi_level_percent": {"Cr 3d": 35, "U 5f": 31, "S 3p": 24, "U 6d": 3, "the rest": 8}, "states_at_the_fermi_level_per_eV_per_atom_of_its_element": {"Cr 3d": 0.17, "U 6d": 0.025, "U 5f": 0.3, "S 3p": 0.04}}, "structure": {"cell": {"a": 6.447, "b": 11.172, "c": 6.961, "beta": 108.13}, "sites": [["Na", "2a", 0, 0, 0], ["Na", "4g", 0, 0.3373, 0], ["Cr", "4h", 0, 0.1671, 0.5], ["U", "2d", 0, 0.5, 0.5], ["S", "4i", 0.2129, 0, 0.7142], ["S", "8j", 0.2512, 0.3205, 0.7135]], "relaxed_in": "r²SCAN", "starting_structure": "a calculated one from the Alexandria database"}, "ground_state": {"method": "r²SCAN", "program": "our DFT code", "energy_above_hull_meV_per_atom": 26, "magnetic_order": "ferromagnetic", "kind_of_order_is_decided_in_this_method": false}, "notes_on_the_results": {"notes": ["Part of U 6d lies far down, among the s bands, which pull its lower mark down to −13.9 eV, and can pull its centre too, which comes out at −6.30 eV, so neither is given as a value.", "Within 1.5 eV of the Fermi level the density of states, per eV and atom and averaged over about 0.1 eV, is highest (1.32) at +1.35 eV. Unaveraged, it is under 0.002, as in a gap or a very light band, from about −1.88 to −0.83 eV.", "The remaining notes are on the crystal's structure and ground state.", "The magnetic order is undecided, since the lowest states are too close to rank with confidence.", "The ground state's bands, in r²SCAN, touch or overlap only slightly, and that functional can close a real gap.", "Spin–orbit coupling takes the ground state's density of states at the Fermi level from 0.08 to 0.11 per eV per atom."]}, "run_times": {"this_property": ["Our DFT code, r²SCAN single point with density of states (12 atoms, 294 k-points, 1,440-point k-mesh for the density of states, spin-polarised): 2.2 min on 16 vCPUs (Intel Xeon)."]}}